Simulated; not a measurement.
{"title": "A matched pair for the selective deposition of Mo: Mo(cht)(CO)₃, with no inhibitor, on TiSi₂(001) and on SiO₂", "precursor": "Mo(cht)(CO)₃ [tricarbonyl(cycloheptatriene)molybdenum]", "co-reactant": "H₂ [hydrogen]", "series": ["Selective deposition: Mo(cht)(CO)₃ [tricarbonyl(cycloheptatriene)molybdenum], with no inhibitor, on two surfaces. The first is each member in turn, and the second is amorphous SiO₂ with 4.1 OH per nm²", "Selective deposition: each precursor, with no inhibitor, on two surfaces. The first is bare C54-TiSi₂(001), and the second is amorphous SiO₂ with 4.1 OH per nm²"], "method": "Plane-wave PAW DFT, on periodic slabs. Learned potentials quenched any glass and proposed the poses and paths, and r²SCAN+rVV10 refined the lowest, so it gives the structures, bond lengths and charges. The other functionals' energies are single points on those structures, with hybrids only where the slab has a gap. A lower pose or path may exist, and only a few sorts of first reaction were searched.", "known_errors": "Such calculations failed our test of whether they predict a measured selectivity. A kinetic rule, which we fixed beforehand, turned their energies into a call of growth on one surface, on the other, or with no selectivity. It was right for 22 of 50 published cases (44%), where always saying “no selectivity” is right for 25. Of the 25 selective cases it got 6 and had 3 backwards, and it called 9 of the other 25 selective. Where all the functionals agreed it was right for 19 of 38. On 24 further cases it got 11, as does that same guess. This tests the slabs, the energies and that rule together, and says nothing of any one energy's accuracy. The simpler comparisons of rates that are given here weren't tested themselves, and neither they nor the methods' agreement should be read as a forecast of whether or where a film grows. Each surface is one small, ideal patch, which is taken to stay as it is. A rate is that of the most reactive site that was found, however scarce, so a face with few such sites can seem as reactive as one with many. Steps, grain boundaries, dirt, later reactions, the precursor's decomposition in the gas and the growth of nuclei are left out, so a ratio of first steps' rates isn't a film's selectivity. This method's transition states missed our check against measurements: r²SCAN+rVV10 put 18 of 19, mostly of small molecules on silicon and metals, lower against the gas than experiments do, and was off by 0.38 eV on average (76% of their mean size, or 3.7 decades in a rate at 250 °C), and rev-vdW-DF2 by 0.30 eV (59%). A second check judged r²SCAN+rVV10's mean errors by pass marks that we fixed beforehand. Its measurements are mostly of small molecules, and its desorptions mostly of weakly bound ones, near 200 K. The 55 free-energy barriers to desorption from metals were 22% off, mostly too high, which passes, but is no better than guessing one value for all (rev-vdW-DF2 was 30% off, mostly too low, and misses). Without Au and Ag r²SCAN+rVV10's error is 32%, which would miss. The 31 on bare oxides and graphite were 18% off, which passes (rev-vdW-DF2 was 29% off, and misses). The 20 prefactors of desorption were 1.5 decades off, mostly too high, which only just passes, but is no better than guessing one value for all. The 16 free-energy barriers to a first reaction on metals were 26% off, mostly too low, which misses (rev-vdW-DF2 was 26% off, mostly too low, and misses). The 14 free-energy barriers to a layer's decomposition on metals were 51% off, mostly too high, which misses, and is no better than guessing one value for all (rev-vdW-DF2 was 50% off, and misses). The worst was four times too high, in a perfect layer that left its fragments no free site, and 3 more layers gave no value. The 10 chances that a precursor reacts at a collision were 4.2 decades off, too high in 8, which misses, and is no better than guessing one value for all (rev-vdW-DF2 was 4.0 decades off, too high in 8, and misses). About half of those references are our estimates from the dose that saturates a face, whereas the calculation is for its best site. The 12 chances that H₂ or CH₄ reacts at a collision with a metal were 1.6 decades off, too high in 12, which passes (rev-vdW-DF2 was 1.0 decades off, too high in 10, and passes). The 43 full layers' densities were 27% off, which misses. On metals the outcome was right for 42 of 43 molecules that react on heating, and 18 of 27 that leave whole, which misses. Another 5 of its slowest cases hadn't ended. No rate was checked for a precursor of Mo, Ru or Hf, on a native oxide, or for any precursor on a layer. The TiSi₂(001) slab isn't in its lowest form. The values here count from the slab as it was prepared, unless they say otherwise. We didn't test whether a state has taken a lower form. The SiO₂ slab isn't in its lowest form. The values here count from the slab as it was prepared, unless they say otherwise.", "definitions": "Energies are electronic ones, in eV, with no zero-point term. A binding energy, a top and a reaction energy count from the surface and the molecule apart, and are negative where they lie lower. A reaction's top is its highest saddle, or what stands in for one, and its products may lie higher still. Its barrier is that top above the whole molecule's bound state, as it's given. No barrier was searched between that state and the gas or a path's start, so the desorption barrier is taken as the binding's size. A reaction's values are those of the site where its path was followed, and its product may lie lower at another. A table of the fastest reaction's rates takes each method's own fastest at each temperature. A star marks what is bound to the surface, and ·H a molecule or ligand that has taken up a hydrogen.", "rates": {"about": "Rates are by transition-state theory, from each named method's energies on r²SCAN+rVV10's structures, with a value for each temperature. The spread is the range of the methods' logarithms. rev-vdW-DF2 and optB88-vdW are close kin, so their agreement shows little. Gases are ideal, with their translation, rigid rotation, symmetry number and spin. Calculated vibrations are r²SCAN+rVV10's harmonic ones, of the whole molecule and of the surface's light atoms that it engages. A small imaginary one counts as real, and any under 50 cm⁻¹ is raised to that. Estimated vibrations come from a rule of ours, which turns a gas's rigid motions into soft vibrations and is fitted to calculated ones, so their prefactors are only typical ones. On 919 calculated states, most of them outside that fit, it misses the free energy's thermal part by 12% on average (about 13-fold in a rate at 280 °C), and by far more with bulky ligands, so it's shifted to match a like calculated state where there is one. Where H₂ meets a precursor's fragment, the estimate for a top or an added product is instead the median of the like calculated ones, which misses those by 7% on average. Every site is taken to cover 0.2 nm², to match the calculated one, to ignore its neighbours and to trap each molecule that strikes it while it's empty. Desorption follows from that by detailed balance. “At once” marks a constant over kT/h, about 10¹³ s⁻¹, where this theory fails and no spread is given. A reaction's rate is how fast an unreacted site is converted for good, if that were its only reaction. A product can fall back until its by-product leaves, or until a further step uses it up, which is assumed to take a second. Only the time that a site spends unreacted is counted, so a rate can exceed that step's. An H atom that splits off an arriving molecule on a metal is assumed not to return. The rate includes the wait for a molecule, so it can't exceed the collisions, and methods that all reach that limit may still differ on the barrier. Tunnelling, other conformers and a weakly bound molecule's free gliding are left out, so the spread isn't the whole error. These are single steps on an ideal face, and not rates of growth.", "celsius": [150, 250, 350], "pressures_Pa": {"precursor": 10, "co-reactant": 100}}, "surfaces": {"TiSi₂(001)": {"is": "bare C54-TiSi₂(001)", "note": "This four-layer slab takes a slight (2×1) distortion, which is calculated and not a measured one.", "work_function_eV": {"r²SCAN+rVV10": 3.84}}, "SiO₂": {"is": "amorphous SiO₂ with 4.1 OH per nm²", "note": "This is one patch of 1.5 nm² of one glass, whose sites differ from each other and from other patches'. It has strained small rings, and hollows about 5 Å deep.", "slab's_band_edges_from_the_vacuum_eV": {"r²SCAN+rVV10": {"highest_filled": -8.15, "lowest_empty": -1.93}, "HSE06-D3(BJ)": {"highest_filled": -9.09, "lowest_empty": -1.75}}}}, "precursor_on_the_clean_surfaces": {"TiSi₂(001)": {"cell": "1.57 nm², 96 atoms before the gas, 3×3 k-points and 540 eV", "doubts": ["Some of these results are doubtful; see the notes after them."], "whole_molecule": {"held_by": "2 bonds between its Mo and the face's Si, 3 bonds between its C and the face's Ti, 3 bonds between its O and the face's Ti and 1 bond between its C and the face's Si", "shortest_distances_Å": {"its Mo to the face's Si": 2.52, "its C to the face's Ti": 2.24, "its O to the face's Ti": 2.24}, "its_most_stretched_bond": "Mo–C, by 79%", "bader_charge_of_the_bound_molecule_e": -1.49, "binding_energy_eV": {"r²SCAN+rVV10": -3.21, "rev-vdW-DF2": -2.98, "optB88-vdW": -2.99, "spread": "0.23 eV (7%)"}, "vibrations": "calculated", "desorption": {"log10_prefactor_per_second_at_250_C": 20.1, "log10_rate_constant_per_second": {"r²SCAN+rVV10": [-18.0, -10.7, -5.8], "rev-vdW-DF2": [-15.3, -8.5, -4.0], "optB88-vdW": [-15.4, -8.6, -4.0], "spread": [2.7, 2.2, 1.8]}}}, "fastest_reaction_by_r²SCAN+rVV10_at_250_C": {"equation": "Mo(cht)(CO)₃ → C₁₀H₇MoO₃* + H*, by C–H scission", "doubts": ["Its top is the highest structure on the lowest way through all that DFT's search calculated, and may be no true saddle.", "Some of these results are doubtful; see the notes after them."], "sort": "scission of one of its C–H bonds", "lengths_at_its_top_Å": {"C–H, parting": 1.56}, "bader_charge_of_the_gas's_atoms_at_its_end_e": -3.12, "barrier_eV": {"r²SCAN+rVV10": 0.74, "rev-vdW-DF2": 0.64, "optB88-vdW": 0.84, "spread": "0.20 eV (27%)"}, "top_eV": {"r²SCAN+rVV10": -2.47, "rev-vdW-DF2": -2.34, "optB88-vdW": -2.15, "spread": "0.32 eV (13%)"}, "reaction_energy_eV": {"r²SCAN+rVV10": -2.81, "rev-vdW-DF2": -2.64, "optB88-vdW": -2.55, "spread": "0.26 eV (9%)"}, "vibrations": "calculated", "log10_prefactor_per_second_at_250_C": 12.3, "notes_on_the_results": {"doubts": ["An approximate top stands in for its transition state, so its rate is rough. By r²SCAN+rVV10 at 250 °C its H could return within a second, so its rate holds only if that H is carried off."]}}, "log10_rate_of_the_fastest_reaction_per_site_per_second": {"r²SCAN+rVV10": [4.1, 4.1, 4.1], "rev-vdW-DF2": [4.2, 4.1, 4.1], "optB88-vdW": [3.7, 4.1, 4.1], "spread": [0.5, 0.0, 0.0]}, "other_reactions": [{"equation": "Mo(cht)(CO)₃ → Mo(cht)(CO)₂* + CO*", "doubts": ["Some of these results are doubtful; see the notes after them."], "r²SCAN+rVV10": {"top_eV": -2.86, "reaction_energy_eV": -3.8}, "notes_on_the_results": {"doubts": ["At 250 °C its product mostly falls back.", "Its reaction energy is that of a lower form of the product, to which no way was calculated."]}}], "notes_on_the_results": {"doubts": ["The face has rearranged under the bound molecule, in that 1 of its Si–Si bonds parted. The binding includes that, and no barrier to it was searched for.", "The bound molecule has a bond far longer than in the gas (Mo–C, by 79%), so it's only loosely called whole. Its binding, and the barriers that count from it, are those of a molecule that has already opened or partly come apart."]}}, "SiO₂": {"cell": "1.45 nm², 101 atoms before the gas, 1×1 k-points and 540 eV", "doubts": ["The loss of its triene wasn't among the sorts that were searched, and might be faster than any that is given."], "whole_molecule": {"held_by": "2 hydrogen bonds between its O and the face's H", "shortest_distances_Å": {"its O to the face's H": 1.8}, "its_most_stretched_bond": "Mo–C, by 3%", "bader_charge_of_the_bound_molecule_e": 0.03, "binding_energy_eV": {"r²SCAN+rVV10": -1.15, "rev-vdW-DF2": -1.04, "optB88-vdW": -1.39, "HSE06-D3(BJ)": -1.27, "ωB97M-V": -1.16, "spread": "0.35 eV (30%)"}, "vibrations": "calculated", "desorption": {"log10_prefactor_per_second_at_250_C": 19.2, "log10_rate_constant_per_second": {"r²SCAN+rVV10": [6.8, 9.2, 10.8], "rev-vdW-DF2": [8.1, 10.3, 11.7], "optB88-vdW": [4.0, 6.9, 8.8], "HSE06-D3(BJ)": [5.3, 8.0, 9.8], "ωB97M-V": [6.7, 9.1, 10.7], "spread": [4.1, 3.4, 2.9]}}}, "fastest_reaction_by_r²SCAN+rVV10_at_250_C": {"equation": "O–H* + Mo(cht)(CO)₃ → O–Mo(CO)₃(cht·H)*", "doubts": ["Some of these results are doubtful; see the notes after them."], "sort": "addition of the face's O–H to its cht ligand and its Mo", "lengths_at_its_top_Å": {"O–H, parting": 1.39, "H–C, forming": 1.4, "Mo–O, forming": 3.32}, "bader_charge_of_the_gas's_atoms_at_its_end_e": 0.75, "barrier_eV": {"r²SCAN+rVV10": 1.2, "rev-vdW-DF2": 1.09, "optB88-vdW": 1.13, "HSE06-D3(BJ)": 1.25, "ωB97M-V": 1.19, "spread": "0.16 eV (13%)"}, "top_eV": {"r²SCAN+rVV10": 0.05, "rev-vdW-DF2": 0.05, "optB88-vdW": -0.26, "HSE06-D3(BJ)": -0.03, "ωB97M-V": 0.03, "spread": "0.31 eV"}, "reaction_energy_eV": {"r²SCAN+rVV10": -1.12, "rev-vdW-DF2": -1.01, "optB88-vdW": -1.33, "HSE06-D3(BJ)": -1.15, "ωB97M-V": -1.28, "spread": "0.32 eV (29%)"}, "vibrations": "calculated", "log10_prefactor_per_second_at_250_C": 13.8, "notes_on_the_results": {"doubts": ["By r²SCAN+rVV10 at 250 °C its product mostly falls back, so its rate rests on the assumed further step, and would be higher if that is quicker.", "A path with a saddle 0.14 eV lower was passed over, for its poorer product or its other stages."]}}, "log10_rate_of_the_fastest_reaction_per_site_per_second": {"r²SCAN+rVV10": [-2.2, -4.4, -5.9], "rev-vdW-DF2": [-3.4, -5.5, -6.8], "optB88-vdW": [0.0, -2.3, -4.2], "HSE06-D3(BJ)": [-1.8, -4.1, -5.7], "ωB97M-V": [-1.5, -2.8, -4.5], "spread": [3.4, 3.2, 2.6]}, "other_reactions": [{"equation": "Mo(cht)(CO)₃ → Mo(cht)(CO)₂* + CO", "r²SCAN+rVV10": {"top_eV": 0.68, "reaction_energy_with_the_by_product_in_the_gas_eV": 0.73}}]}}, "co_reactant_on_the_clean_surface": {"TiSi₂(001)": {"cell": "1.57 nm², 96 atoms before the gas, 3×3 k-points and 510 eV", "whole_molecule": {"held_by": "no bond or hydrogen bond, going by distances", "shortest_distances_Å": {"its H to the face's Ti": 2.03}, "its_most_stretched_bond": "H–H, by 6%", "bader_charge_of_the_bound_molecule_e": -0.09, "binding_energy_eV": {"r²SCAN+rVV10": -0.43, "rev-vdW-DF2": -0.39, "optB88-vdW": -0.37, "spread": "0.06 eV (14%)"}, "vibrations": "calculated", "desorption": {"log10_prefactor_per_second_at_250_C": 14.7, "log10_rate_constant_per_second": {"r²SCAN+rVV10": [10.8, 11.5, 12.0], "rev-vdW-DF2": [11.2, 11.9, 12.3], "optB88-vdW": [11.5, 12.1, 12.5], "spread": [0.7, 0.6, 0.5]}}}, "fastest_reaction_by_r²SCAN+rVV10_at_250_C": {"equation": "H₂ → H* + H*", "doubts": ["Some of these results are doubtful; see the notes after them."], "sort": "scission of its H–H bond", "lengths_at_its_top_Å": {"H–H, parting": 1.29}, "bader_charge_of_the_gas's_atoms_at_its_end_e": -1.39, "barrier_eV": {"r²SCAN+rVV10": 0.38, "rev-vdW-DF2": 0.41, "optB88-vdW": 0.44, "spread": "0.06 eV (16%)"}, "top_eV": {"r²SCAN+rVV10": -0.05, "rev-vdW-DF2": 0.02, "optB88-vdW": 0.07, "spread": "0.12 eV"}, "reaction_energy_eV": {"r²SCAN+rVV10": -0.54, "rev-vdW-DF2": -0.45, "optB88-vdW": -0.41, "spread": "0.13 eV (24%)"}, "vibrations": "calculated", "log10_prefactor_per_second_at_250_C": 12.5, "notes_on_the_results": {"doubts": ["By r²SCAN+rVV10 at 250 °C its H could return within a second, so its rate holds only if that H is carried off."]}}, "log10_rate_of_the_fastest_reaction_per_site_per_second": {"r²SCAN+rVV10": [4.7, 4.5, 4.4], "rev-vdW-DF2": [3.8, 3.8, 3.8], "optB88-vdW": [3.2, 3.3, 3.4], "spread": [1.5, 1.2, 1.0]}}}, "comparison": {"about": "These are calculated steps on ideal slabs, and no forecast of whether or where a film grows, even where the methods agree. A rule that we built on such steps called 22 of 50 published cases of selective deposition rightly (44%), where always saying “no selectivity” gets 25. What follows comes from the same states as the rates above. The precursor's uptake is how often an empty site gains it for at least a second. Where the bound molecule stays that long, every collision is assumed to count, less any that a calculated saddle before that state turns back. Otherwise it's the collisions times the chance of its likeliest reaction that leaves its central atom there. It has a range where a product can fall back or carry that atom off, or where the whole molecule, if it ignored its neighbours, would fill most sites but leaves within a second, as the further step that uses that state up takes a second or no time. Where r²SCAN+rVV10 has a by-product leave within that second, its calculated exit is the further step, and gives no range.", "log10_of_the_precursor's_uptake_on_TiSi₂(001)_over_that_on_SiO₂": {"r²SCAN+rVV10": [6.4, "5.8 to 8.5", "5.7 to 10.0"], "rev-vdW-DF2": ["5.8 to 7.6", "5.8 to 9.6", "5.7 to 11.0"], "optB88-vdW": ["0.0 to 3.7", "2.8 to 6.5", "3.2 to 8.3"], "spread": [6.4, 3.1, 2.7]}, "at_250_C": "By r²SCAN+rVV10, on TiSi₂(001) the precursor binds by 3.2 eV and stays, and is assumed to be taken up at every collision, which is an upper limit, as any barrier on its way in is left out. On TiSi₂(001) its bound state already has a bond far longer than in the gas, and so is partly reacted. On TiSi₂(001) the face has to rearrange to reach its bound state. On SiO₂ the precursor is taken up by reacting (O–H* + Mo(cht)(CO)₃ → O–Mo(CO)₃(cht·H)*), at about 10^-4 s⁻¹, or at about 10^-2 s⁻¹ if that product, which can fall back, is used up at once. On SiO₂ that reaction may have an easier way than the one that is given, so the rate may be too low. Its calculated uptake is at least tenfold faster on TiSi₂(001) by all 3 methods."}, "run_times": {"about": "Measured hours of all the calculations that this pair draws on, most of which other records share. A card is a GPU.", "programs": ["dft", "dft", "PET-MAD-S 1.6.0", "dft-python", "simple-dftd3 1.7"], "r²SCAN+rVV10": {"core_hours": 1232.97}, "rev-vdW-DF2": {"core_hours": 57.62}, "optB88-vdW": {"core_hours": 59.01}, "HSE06-D3(BJ)": {"core_hours": 26.84, "card_hours": 0.04}, "ωB97M-V": {"core_hours": 121.61, "card_hours": 0.1}, "searches, and other runs": {"core_hours": 315.16, "card_hours": 0.23}}}